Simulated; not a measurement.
{"formula": "SrAsS3", "space_group": "P2_1/c", "property": "effective masses", "method": {"name": "r²SCAN+rVV10 without spin–orbit coupling or phonons, as the bare bands' conductivity masses, averaged over each edge's carriers at 300 K", "program": "The DFT code and BoltzTraP2 26.3.1", "known_error": "In our tests against HSE06 with spin–orbit coupling, r²SCAN's mean masses were 8% off for the electrons of 12 semiconductors and 13% off for the holes of nine, which were mostly too light."}, "notes": ["A carrier's mass is the harmonic mean over directions.", "The distance to the next band is the least at one k-point, among the states within 0.1 eV of the edge.", "Coordinates of k are in the reciprocal axes of the conventional cell.", "The remaining notes are on the crystal's structure and ground state.", "The gap in r²SCAN+rVV10 is typically 20 to 30% too narrow, by our tests."], "values": {"electron_mass_mₑ": 1.8, "electron_masses_by_direction_mₑ": {"at 23° from the normal to the bc plane": 0.8, "along b": 3.4, "at 3° from [10−1]": 8.4}, "electron_density_of_states_mass_mₑ": 2.6, "effective_density_of_conduction_states_at_300_K_per_cm3": 1.1e+20, "conduction_bottom_at": "zone-boundary point k = (0.5, 0, 0)", "distance_to_the_next_conduction_band_eV": 0.13, "hole_mass_mₑ": 2.4, "hole_masses_by_direction_mₑ": {"at 10° from the normal to the ab plane": 1.2, "at 10° from a": 3.4, "along b": 5.9}, "hole_density_of_states_mass_mₑ": 5.2, "effective_density_of_valence_states_at_300_K_per_cm3": 3e+20, "valence_top_at": "near k = (0.42, 0, −0.38)", "distance_to_the_next_valence_band_eV": 0.0}, "structure": {"cell": {"a": 6.844, "b": 7.701, "c": 11.459, "beta": 124.43}, "sites": [["Sr", "4e", 0.2102, 0.1172, 0.2512], ["As", "4e", 0.1433, 0.613, 0.0718], ["S", "4e", 0.0883, 0.1897, 0.9371], ["S", "4e", 0.2886, 0.6976, 0.9565], ["S", "4e", 0.3896, 0.0047, 0.7731]], "relaxed_in": "r²SCAN+rVV10", "starting_structure": "a calculated one from the Open Quantum Materials Database"}, "ground_state": {"method": "r²SCAN+rVV10", "program": "dft", "energy_above_hull_meV_per_atom": 0, "magnetic_order": "none"}, "run_times": {"this_property": ["r²SCAN+rVV10 single point with band energies, 6 runs (20 atoms, 24 k-points): from 11 s (bands at 39 k-points) to 39 s (bands at 320 k-points) on 16 vCPUs (AMD EPYC), summing to 2.6 min.", "r²SCAN+rVV10 single point with band energies (20 atoms, 24 k-points, bands at 1 k-point): 16 s on 4 vCPUs (AMD EPYC).", "BoltzTraP2, band interpolation and Boltzmann transport (20 atoms, 7 bands, 604 irreducible k-points): 20 s on 4 vCPUs (AMD EPYC).", "Together these used 44 vCPU-minutes."]}}